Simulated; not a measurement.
{"formula": "Sc2Pt2Al3Ge", "space_group": "Cm", "property": "Bader charges", "method": {"name": "r²SCAN, with Bader's analysis of the density", "program": "our DFT code", "known_error": "In our tests on over 100 crystals, our DFT code's and VASP's mean charges of an element differed by 0.01 e in the median, and by about 0.3 e at most, in perchlorates, where our DFT code's match a calculation with all the electrons."}, "notes": ["Sites are numbered by element in the order of the structure's list, and are given only where an element's atoms differ by 0.05 e or more.", "A Bader charge is not an oxidation state: in a salt it's usually smaller, and in an alloy it also counts how the atoms share the space.", "Our own script averages the atoms' charges, and gives any maximum of the density on a bond between two like atoms of a non-metal or metalloid to those atoms.", "Electrons between the atoms, as in an electride, count as an atom's unless the density has a maximum there.", "The values leave out spin–orbit coupling."], "values": {"mean_charges_e": {"Sc": 1.58, "Pt": -3.32, "Al": 1.39, "Ge": -0.7}, "charges_of_unlike_sites_e": {"Pt1": -3.59, "Pt2": -3.04, "Al1": 1.2, "Al2": 1.68, "Al3": 1.3}, "mean_basin_volumes_Å3": {"Sc": 11.5, "Pt": 31.7, "Al": 9.9, "Ge": 20.5}}, "structure": {"cell": {"a": 9.781, "b": 4.183, "c": 6.676, "beta": 90.56}, "sites": [["Sc", "2a", 0, 0, 0], ["Sc", "2a", 0.1516, 0, 0.5039], ["Pt", "2a", 0.2806, 0, 0.9959], ["Pt", "2a", 0.8662, 0, 0.5053], ["Al", "2a", 0.4357, 0, 0.303], ["Al", "2a", 0.7108, 0, 0.8032], ["Al", "2a", 0.7149, 0, 0.2023], ["Ge", "2a", 0.452, 0, 0.7074]], "relaxed_in": "r²SCAN", "starting_structure": "a calculated one from the Open Quantum Materials Database"}, "ground_state": {"method": "r²SCAN", "program": "our DFT code", "energy_above_hull_meV_per_atom": 59, "magnetic_order": "none"}, "run_times": {"this_property": ["Our DFT code, r²SCAN single point with Bader charges (8 atoms, 750 k-points): 18 s on 16 vCPUs (AMD EPYC)."]}}